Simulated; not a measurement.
{"formula": "AgNiS4", "space_group": "P2/c", "property": "electric field gradients and quadrupole couplings", "method": {"name": "r²SCAN", "program": "our DFT code", "known_error": "In our tests on 74 crystals, 83 quadrupole couplings of various elements lay typically 10% from the measured ones, and within 25% four times in five, though small ones can be far off."}, "notes": ["The gradients are for atoms at rest. Vzz is the tensor's principal value of largest size. A coupling is the size of eQVzz/h, for the isotope's tabulated quadrupole moment Q (Stone, IAEA, INDC(NDS)-0833, 2021). A site's number counts its element's sites in the structure's order.", "The gradient at Ni is less sure than the known error says. In our repeats of gradients over 0.3 × 10²¹ V/m² that passed our other checks, our DFT code's and VASP's sizes differed by over a quarter at 17 of 48 sites of Ni and 12 of 44 of Ir, against 4% of all others."], "caution": "Some of these results are doubtful; see the notes after them.", "values": {"sites": {"Ag": {"Vzz_1e21_V_per_m2": -6.99, "asymmetry": 0.54}, "Ni": {"Vzz_1e21_V_per_m2": -7.11, "asymmetry": 0.31, "isotope": "61Ni", "quadrupole_coupling_size_MHz": 27.8, "highest_NQR_line_MHz": 14.1}, "S1": {"Vzz_1e21_V_per_m2": 18.4, "asymmetry": 0.19, "Vzz_axis": "towards a neighbouring S", "isotope": "33S", "quadrupole_coupling_size_MHz": 30.9, "highest_NQR_line_MHz": 15.5}, "S2": {"Vzz_1e21_V_per_m2": 17.8, "asymmetry": 0.49, "Vzz_axis": "towards a neighbouring S", "isotope": "33S", "quadrupole_coupling_size_MHz": 29.8, "highest_NQR_line_MHz": 15.5}}}, "structure": {"cell": {"a": 7.715, "b": 3.974, "c": 8.444, "beta": 119.4}, "sites": [["Ag", "2e", 0, 0.0482, 0.25], ["Ni", "2b", 0.5, 0.5, 0], ["S", "4g", 0.2405, 0.4193, 0.7314], ["S", "4g", 0.3065, 0.171, 0.5518]], "relaxed_in": "r²SCAN", "starting_structure": "a calculated one from the Alexandria database"}, "ground_state": {"method": "r²SCAN", "program": "our DFT code", "energy_above_hull_meV_per_atom": 124, "magnetic_order": "none"}, "notes_on_the_results": {"notes": ["By Löwdin's projections, S1's p orbital along the axis of Vzz holds 1.10 electrons, and the two across it 1.64 each on average; S2's p orbital along the axis of Vzz holds 1.12 electrons, and the two across it 1.63 each on average. These counts move charge from anions to cations, so they compare only between sites with like neighbours, and to about 0.03 electron. In our tests such counts followed large changes of a gradient, but not always those of about 10%.", "At Ag and Ni, a coarser mesh of k-points may change the gradient by up to a quarter, or by 0.04 × 10²¹ V/m² where it is small."]}, "run_times": {"this_property": ["Our DFT code, r²SCAN single point with electric field gradients, 2 runs (12 atoms): 14 s (440 k-points) and 26 s (864 k-points) on 16 vCPUs (AMD EPYC).", "Our DFT code, r²SCAN single point (12 atoms, 440 k-points): 21 s on 16 vCPUs (AMD EPYC).", "Together these used 16 vCPU-minutes."]}}